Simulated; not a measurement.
{"formula": "NdZnSbO", "space_group": "P4/nmm", "property": "infrared spectrum", "method": {"name": "r²SCAN, from the harmonic vibrations at Γ and the Born charges", "program": "our DFT code", "known_error": "In our tests of r²SCAN on 200 measured infrared and Raman lines of 41 crystals, half of the frequencies were within 1.6% and nine in ten within 7%, soft ones worst, but no intensity was compared with a measurement; none of those tests used our PAW files with 4f in the core."}, "notes": ["By symmetry, the optical modes are 2A1g + 2B1g + 4Eg, seen in Raman spectra alone; and 3A2u + 3Eu, seen in infrared spectra alone.", "Only a few kinds of bond are examined in naming a mode's motion, so it may also stretch others.", "The lines are at their harmonic, transverse frequencies. Stability away from Γ wasn't calculated. Intensities are areas, averaged over directions and for a mole of the formula as it's written. A relative one has the largest as 100, and is null where symmetry forbids the line. Brackets give the direction of the field that is absorbed. Only the main shares of the kinetic energy are given.", "The remaining notes are on the crystal's structure and ground state.", "Nd is calculated as trivalent, with its 4f electrons held in the core, so their moment and levels are left out. Its PAW file is pslibrary's, regenerated with an added f projector that was set by agreement with VASP.", "The ground state's band edges weren't searched for again with spin–orbit coupling, so its gap with that may be too wide. The ground state's two gaps alone don't show whether spin–orbit coupling has inverted the bands.", "With spin–orbit coupling a gap in r²SCAN is usually too narrow, unless the bands are inverted, so it needn't be nearer the real one than the gap without.", "The ground state's values with spin–orbit coupling are our DFT code's without it, plus the changes that VASP finds in r²SCAN, since our DFT code can't add it with our PAW files that hold 4f electrons in the core."], "caution": "Some of these results are doubtful; see the notes after them.", "structure": {"origin_choice": 2, "cell": {"a": 4.171, "c": 9.57}, "sites": [["Nd", "2c", 0.25, 0.25, 0.3829], ["Zn", "2a", 0.75, 0.25, 0], ["Sb", "2c", 0.25, 0.25, 0.8191], ["O", "2b", 0.75, 0.25, 0.5]], "relaxed_in": "r²SCAN", "starting_structure": "a calculated one from the Materials Project"}, "values": {"infrared_active_lines": 6, "strongest_line_cm-1": 322, "its_intensity_km_per_mol": 1588, "total_intensity_km_per_mol": 3317, "highest_polar_longitudinal_frequency_cm-1": 506, "lines": [{"frequency_cm-1": 54, "symmetry": "Eu (⊥ c)", "relative_intensity": 2, "raman_active": false, "kinetic_energy": "Nd 49%, Zn 27%, Sb 20%"}, {"frequency_cm-1": 57, "symmetry": "Eg", "relative_intensity": null, "raman_active": true, "kinetic_energy": "Sb 69%, Zn 28%"}, {"frequency_cm-1": 75, "symmetry": "A2u (∥ c)", "relative_intensity": 4, "raman_active": false, "kinetic_energy": "Nd 52%, Sb 34%"}, {"frequency_cm-1": 120, "symmetry": "B1g", "relative_intensity": null, "raman_active": true, "kinetic_energy": "Zn 100%"}, {"frequency_cm-1": 124, "symmetry": "Eg", "relative_intensity": null, "raman_active": true, "kinetic_energy": "Nd 96%"}, {"frequency_cm-1": 131, "symmetry": "Eu (⊥ c)", "relative_intensity": 23, "raman_active": false, "kinetic_energy": "Zn 54%, Sb 45%"}, {"frequency_cm-1": 147, "symmetry": "A1g", "relative_intensity": null, "raman_active": true, "kinetic_energy": "Sb 93%"}, {"frequency_cm-1": 157, "symmetry": "Eg", "relative_intensity": null, "raman_active": true, "kinetic_energy": "Zn 70%, Sb 30%"}, {"frequency_cm-1": 171, "symmetry": "A1g", "relative_intensity": null, "raman_active": true, "kinetic_energy": "Nd 93%"}, {"frequency_cm-1": 197, "symmetry": "A2u (∥ c)", "relative_intensity": 7, "raman_active": false, "kinetic_energy": "Zn 69%, Sb 29%"}, {"frequency_cm-1": 322, "symmetry": "Eu (⊥ c)", "relative_intensity": 100, "raman_active": false, "kinetic_energy": "O 91%", "motion": "stretches Nd–O"}, {"frequency_cm-1": 334, "symmetry": "B1g", "relative_intensity": null, "raman_active": true, "kinetic_energy": "O 100%", "motion": "stretches Nd–O"}, {"frequency_cm-1": 407, "symmetry": "A2u (∥ c)", "relative_intensity": 73, "raman_active": false, "kinetic_energy": "O 91%", "motion": "stretches Nd–O"}, {"frequency_cm-1": 441, "symmetry": "Eg", "relative_intensity": null, "raman_active": true, "kinetic_energy": "O 100%", "motion": "stretches Nd–O"}]}, "ground_state": {"method": "r²SCAN", "program": "our DFT code", "energy_above_hull_meV_per_atom": 0, "magnetic_order_without_4f_moments": "none"}, "notes_on_the_results": {"notes": ["The Born charges, as means over directions and each element's atoms, are 4.97 for Nd, 1.65 for Zn, −2.97 for Sb and −3.64 for O. A line's dipole needn't follow from the mean Born charges, since their principal values run from 0.91 to 2.02 for Zn and from −3.40 to −2.11 for Sb.", "Spin–orbit coupling more than halves the gap in r²SCAN, so these values, which leave it out, may be far off.", "The remaining notes are on the crystal's structure and ground state.", "Without spin–orbit coupling, a narrow gap in r²SCAN of a compound of Sb, Te, Hg or Tl can be too wide as well as too narrow."]}, "run_times": {"this_property": ["Our DFT code, r²SCAN DFPT Γ-point phonons, permittivity and Born charges with their ground state (8 atoms, 256 k-points, 1,024-point k-mesh for the field's response in a reduced basis, 2,048-point k-mesh for the sum of the electric susceptibility): 3.3 min on 16 vCPUs (AMD EPYC)."]}}